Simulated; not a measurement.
{"formula": "Pt5InSn", "space_group": "P4/mmm", "property": "orbital make-up of the electronic states", "method": {"name": "r²SCAN, with Löwdin's projections of the states", "program": "our DFT code", "known_error": "In our tests on 61 crystals, our DFT code and VASP agreed within 0.05 eV on a centre and 1 point on a share nine times in ten, but another choice of orbitals often changes a share by 10 to 60% of itself, and typically moves a centre by 0.1 eV, or by 0.3 for an early metal's d and 0.7 for a metal's p."}, "notes": ["Our DFT code projects the states on free atoms' orbitals, made orthogonal by Löwdin's method, and our own script averages over energy, so counts and shares are approximate.", "A shell's centre is the mean energy of the middle 80% of its filled states, over all its element's atoms, and its marks are the means around their 10% and 90% points. Its count includes its share of the bonds, so a formally empty shell has one too.", "Energies are from the Fermi level, and states are counted down to −12 eV, or −17 for In 5s, In 5p, Sn 5s and Sn 5p. A shell may have gaps between its marks, so its centre is a mean and needn't be a level. Weight in a distant band can pull a mark far out, and the centre too.", "Densities of states are of both spins, and are converged to about 5%, except beside narrow peaks and in dips. Those at the Fermi level are averaged over about 0.1 eV, so beside a steep edge they take in its tail.", "The rest of the states lies in shells that aren't named, such as most elements' outer s, or in no orbital, as between the atoms. Most metals' empty p shells aren't projected on, so their neighbours' counts and shares take in part of that weight.", "These states are calculated without spin–orbit coupling, which would split In 5p, Pt 5d and Sn 5p."], "values": {"filled_shells": {"Pt 5d": {"electrons_per_atom": 9.0, "centre_eV": -2.96, "lower_mark_eV": -5.2, "upper_mark_eV": -1.0}, "In 5s": {"electrons_per_atom": 1.1, "centre_eV": -6.65, "lower_mark_eV": -8.9, "upper_mark_eV": -0.7}, "In 5p": {"electrons_per_atom": 2.1, "centre_eV": -4.66, "lower_mark_eV": -7.4, "upper_mark_eV": -1.5}, "Sn 5s": {"electrons_per_atom": 1.4, "centre_eV": -8.13, "lower_mark_eV": -9.8, "upper_mark_eV": -2.9}, "Sn 5p": {"electrons_per_atom": 2.7, "centre_eV": -3.79, "lower_mark_eV": -6.5, "upper_mark_eV": -0.7}}, "states_at_the_fermi_level_per_eV_per_atom": 0.4, "mean_states_per_eV_per_atom_in_ranges_from_the_fermi_level": {"−1.5 to 0 eV": 0.95, "−0.3 to 0 eV": 0.55, "0 to 0.3 eV": 0.29, "0 to 1.5 eV": 0.26}, "shares_at_the_fermi_level_percent": {"Pt 5d": 71, "Sn 5p": 10, "In 5s": 5, "In 5p": 4, "Sn 5s": 1, "the rest": 10}, "states_at_the_fermi_level_per_eV_per_atom_of_its_element": {"Pt 5d": 0.39, "In 5s": 0.14, "In 5p": 0.11, "Sn 5s": 0.031, "Sn 5p": 0.26}}, "structure": {"cell": {"a": 3.994, "c": 7.691}, "sites": [["Pt", "1a", 0, 0, 0], ["Pt", "4i", 0, 0.5, 0.263], ["In", "1c", 0.5, 0.5, 0], ["Sn", "1b", 0, 0, 0.5]], "relaxed_in": "r²SCAN", "starting_structure": "a calculated one from the Alexandria database"}, "ground_state": {"method": "r²SCAN", "program": "our DFT code", "energy_above_hull_meV_per_atom": 42, "magnetic_order": "none"}, "notes_on_the_results": {"notes": ["Within 1.5 eV of the Fermi level the density of states, per eV and atom and averaged over about 0.1 eV, is highest (1.92) at the lower end of that range. Within 1.5 eV of the Fermi level it is lowest (0.20) at +0.50 eV."]}, "run_times": {"this_property": ["Our DFT code, r²SCAN single point with density of states (7 atoms, 405 k-points, 2,601-point k-mesh for the density of states): 32 s on 4 vCPUs (AMD EPYC)."]}}